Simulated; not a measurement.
{"formula": "Ca3(SeO3)2Cl2", "space_group": "C2", "property": "spin–orbit splittings at the band edges", "method": {"name": "r²SCAN with spin–orbit coupling", "program": "dft", "known_error": "In our tests on 11 semiconductors with no atom heavier than tellurium, r²SCAN's split-off energies were typically 5% under the measured ones (in Carrier and Wei, arXiv:cond-mat/0403409), while its gaps are usually too narrow, and its spin splittings have had only one test against measurement (Sakano et al., arXiv:1205.3005)."}, "notes": ["The bands, and so the gap, were made self-consistent with spin–orbit coupling, with no atom moved.", "Coordinates of k are in the reciprocal axes of the conventional cell.", "The remaining notes are on the crystal's structure and ground state.", "The gap in r²SCAN is typically 20 to 30% too narrow, by our tests."], "structure": {"cell": {"a": 12.502, "b": 5.4, "c": 6.512, "beta": 97.77}, "sites": [["Ca", "2a", 0, 0, 0], ["Ca", "4c", 0.2179, 0.5534, 0.2053], ["Se", "4c", 0.0892, 0.5556, 0.7354], ["Cl", "4c", 0.1631, 0.085, 0.3816], ["O", "4c", 0.0371, 0.623, 0.2237], ["O", "4c", 0.1254, 0.3029, 0.8886], ["O", "4c", 0.154, 0.7818, 0.8942]], "relaxed_in": "r²SCAN", "starting_structure": "a guess, made by putting other elements into another crystal's structure, and relaxing or resizing it with learned potentials"}, "values": {"r²SCAN_gap_without_the_coupling_eV": 4.5, "r²SCAN_gap_with_the_coupling_eV": 4.5, "valence_top_at": "zone-boundary point k = (0.5, 0.5, −0.5)", "conduction_bottom_at": "near k = (0.99, 0.31, −0.5)", "valence_spin_splitting_meV": 0, "valence_spin_splitting_coefficient_α_eV_Å": "under 0.05", "conduction_spin_splitting_meV": 3}, "ground_state": {"method": "r²SCAN", "program": "dft", "energy_above_hull_meV_per_atom": 0, "magnetic_order": "none"}, "notes_on_the_results": {"notes": ["Without the coupling, neither edge is a threefold level that lies clear of the other bands, so no split-off energy is given.", "Spins at the valence edge: the band's two branches lie within 1 meV of each other. Near the zone-boundary point k = (0.5, 0.5, −0.5) they have no splitting that is linear in k, or one with a coefficient under 0.05 eV Å. The fit gives about 0.005, which is too small to be resolved here.", "Spins at the conduction edge: the band's two branches lie 2.6 meV apart. The edge is a valley away from the k-points at which time reversal makes them meet, so it has no linear coefficient."]}, "run_times": {"this_property": ["r²SCAN+SOC single point with band energies (13 atoms, 50 k-points, with a search for the band edges over many further k-points): 37 s on 16 vCPUs (AMD EPYC)."]}}